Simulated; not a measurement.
{"formula": "C15H16INO", "space_group": "P-1", "property": "band gap", "method": {"name": "HSE06, without phonons or spin–orbit coupling, but for the values that name the coupling", "program": "dft", "known_error": ""}, "notes": ["The change that spin–orbit coupling makes to the gap is from HSE06 made self-consistent with it.", "Coordinates of k are in the reciprocal axes of the conventional cell."], "structure": {"cell": {"a": 7.239, "b": 8.272, "c": 11.809, "alpha": 89.82, "beta": 92.27, "gamma": 103.95}, "sites": [["C", "2i", -0.0126, 0.2373, 0.2226], ["C", "2i", 0.154, 0.6359, 0.6197], ["C", "2i", 0.1647, 0.7598, 0.7031], ["C", "2i", 0.1581, 0.3501, 0.223], ["C", "2i", 0.2094, 0.1229, 0.4914], ["C", "2i", 0.3043, 0.6393, 0.5513], ["C", "2i", 0.2975, 0.2142, 0.0696], ["C", "2i", 0.3338, 0.8857, 0.7136], ["C", "2i", 0.3116, 0.337, 0.1533], ["C", "2i", 0.3627, 0.5595, 0.8901], ["C", "2i", 0.3732, 0.6803, 0.9711], ["C", "2i", 0.4526, 0.2056, 0.0081], ["C", "2i", 0.4731, 0.7652, 0.5647], ["C", "2i", 0.4878, 0.8895, 0.6468], ["C", "2i", 0.4918, 0.414, 0.7481], ["H", "2i", 0.0399, 0.8687, 0.8349], ["H", "2i", 0.0284, 0.5339, 0.6101], ["H", "2i", 0.1195, 0.1533, 0.5559], ["H", "2i", 0.1455, 0.1286, 0.4066], ["H", "2i", 0.1828, 0.4553, 0.2804], ["H", "2i", 0.1625, 0.1261, 0.0537], ["H", "2i", 0.2329, 0.4653, 0.8695], ["H", "2i", 0.2309, -0.0019, 0.5058], ["H", "2i", 0.2486, 0.6843, 0.0181], ["H", "2i", 0.2975, 0.542, 0.489], ["H", "2i", 0.3433, 0.9838, 0.776], ["H", "2i", 0.3461, 0.339, 0.7506], ["H", "2i", 0.3832, 0.0128, 0.3401], ["H", "2i", 0.4067, 0.6615, 0.2312], ["H", "2i", 0.4392, 0.1105, 0.9433], ["H", "2i", 0.4843, 0.5356, 0.3366], ["O", "2i", 0.3865, 0.2456, 0.5042], ["N", "2i", 0.4845, 0.4493, 0.1694], ["I", "2i", 0.064, 0.8004, 0.2072]], "relaxed_in": "r²SCAN+rVV10", "starting_structure": "a measured one from the Crystallography Open Database"}, "values": {"band_gap_eV": 2.43, "gap_type": "indirect", "valence_top_at": "zone-boundary point k = (0.5, 0, −0.5)", "conduction_bottom_at": "Γ", "least_direct_gap_eV": 2.47, "least_direct_gap_at": "zone-boundary point k = (0, 0, 0.5)", "band_gap_with_spin_orbit_eV": 2.25, "gap_type_with_spin_orbit": "indirect, but nearly direct", "least_direct_gap_with_spin_orbit_eV": 2.28}, "ground_state": {"method": "r²SCAN+rVV10", "program": "dft", "energy_above_hull_meV_per_atom": 191, "band_gap_eV": 1.85, "band_gap_with_spin_orbit_eV": 1.67, "magnetic_order": "none"}, "notes_on_the_results": {"notes": ["The remaining notes are on the crystal's structure and ground state.", "Its volume ends 7% smaller than in the measured structure from which it began. The calculation leaves out thermal and zero-point expansion."]}, "run_times": {"this_property": ["HSE06 single point with band energies, 2 runs (68 atoms): 21 s (8 k-points, bands at 2 k-points) and 32 s (18 k-points, bands at 6 k-points) on 32 vCPUs (Intel Xeon).", "HSE06+SOC single point with band energies (68 atoms, 8 k-points, bands at 2 k-points): 4.5 min on 32 vCPUs (Intel Xeon).", "Together these used 2.8 vCPU-hours."]}}